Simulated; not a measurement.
{"formula": "La2CoCu2", "space_group": "C2/m", "property": "altermagnetism and spin splitting", "method": {"name": "r²SCAN", "program": "dft", "known_error": "Its classing of a given order agreed with a second analysis for all 137 antiferromagnets in our tests, so it is as sure as the calculated order and structure."}, "notes": ["The remaining notes are on the crystal's structure and ground state.", "r²SCAN puts the magnetic metals Cr, Fe and Co too low in energy beside many of their compounds, so one that has been made can seem unstable, most of all where that element is among its competing phases.", "r²SCAN can give a metal moments that are too large, or that the real one lacks, and can choose the wrong order."], "values": {"is_altermagnet": false, "largest_spin_moment_within_a_sphere_μB": 1.43}, "structure": {"cell": {"a": 10.863, "b": 3.966, "c": 11.705, "beta": 118.31}, "sites": [["La", "4i", 0.0628, 0, 0.357], ["La", "4i", 0.2047, 0, 0.1165], ["Co", "4i", 0.2554, 0, 0.6828], ["Cu", "4i", 0.3776, 0, 0.4185], ["Cu", "4i", 0.499, 0, 0.1137]], "relaxed_in": "r²SCAN", "starting_structure": "a calculated one from the Alexandria database"}, "ground_state": {"method": "r²SCAN", "program": "dft", "energy_above_hull_meV_per_atom": 92, "magnetic_order": "antiferromagnetic"}, "notes_on_the_results": {"notes": ["In the calculated order, spins are parallel out to 3.97 Å, and opposed in all of the Co–Co pairs at 4.67 Å and in none at 5.16 Å. The real crystal's pattern can be another.", "It isn't an altermagnet, since a translation takes one spin's atoms to the other's, which makes the two spins' bands the same at every k-point. None of the orders that were searched is one."]}}